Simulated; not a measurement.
{"formula": "Sc2Se3", "space_group": "Fddd", "property": "point defect", "of": {"defect": "N on Se's site", "site": ["Se", "16e", 0.3704, 0.125, 0.125]}, "method": {"name": "r²SCAN supercell at one k-point, searched from several starting structures in PBEsol, corrected for its size, and set against HSE06's band edges", "program": "VASP 6.6.1, with our DFT code for the band edges and the permittivity, and pydefect 0.10.1 for the correction", "known_error": "Twenty-four acceptors' levels were 0.26 eV from measured ones on average, and mostly too deep; formation energies were 0.5 eV off for Schottky and Frenkel pairs, nearly all in halides, and a like calculation of neutral oxygen vacancies was 0.8 eV off."}, "notes": ["Charges from +1 to −1 were calculated, in a supercell of 60 atoms whose images lie 10.9 Å apart. There, at one mean-value k-point, away from Γ, VASP relaxed nine defect structures with PBEsol, and then, with r²SCAN, the best at each charge that the defect held. A relaxation stops, often at its first step in the second functional, once it is predicted to gain under 4 meV more in the first or 8 meV in the second, and that gain is counted. One that runs out of steps may have up to 50 meV left. The size correction (after Kumagai and Oba) uses a static permittivity of 21 to 22 by axis. Of two sites it is on the one that is lowest at a charge of −1, by 0.03 eV in PBEsol. Its other charges were started only there, and on another site its levels may differ.", "N₂ is taken as no richer than at 1000 K and 1 bar, and all else is at 0 K.", "Only the nearest neighbours are listed, so longer bonds may be left out."], "values": {"host_band_gap_eV": 1.46, "stable_charges": [0, -1], "transition_levels": [{"charges": "0/-1", "above_valence_band_eV": 0.01, "below_conduction_band_eV": 1.44, "kind": "shallow acceptor"}], "formation_energy_with_fermi_level_at_valence_band_top_eV": {"+1": 2.75, "0": 2.19, "-1": 2.2}, "formation_energy_with_fermi_level_in_mid_gap_eV": 1.47, "growth_for_these_energies": {"favours_the_defect": "most", "chemical_potentials_from_elements_at_0_K_eV": {"N": -1.03, "Se": -1.06}, "in_equilibrium_with": ["N₂ gas at 1000 K and 1 bar", "solid ScN from the Materials Project"]}}, "structure": {"origin_choice": 2, "cell": {"a": 7.724, "b": 10.88, "c": 23.077}, "sites": [["Sc", "16g", 0.125, 0.125, 0.042], ["Sc", "16g", 0.125, 0.125, 0.3762], ["Se", "16e", 0.3704, 0.125, 0.125], ["Se", "32h", 0.1198, 0.3722, 0.2066]], "relaxed_in": "r²SCAN", "starting_structure": "a calculated one from the Materials Project"}, "ground_state": {"method": "r²SCAN", "program": "our DFT code", "energy_above_hull_meV_per_atom": 0, "magnetic_order": "none"}, "notes_on_the_results": {"notes": ["Aligned by the mean electrostatic potential, HSE06's valence-band top lies 0.20 eV below r²SCAN's, and its conduction-band bottom 0.27 eV above r²SCAN's, whose gap is 0.99 eV with the supercell's settings. Unless it is said below, a deep level stays put while those edges move, so its depth changes by that edge's shift.", "The level (0/−1) is shallow: no deeper state of its hole was found by a search that began in PBEsol, and a hydrogen-like model with a calculated band mass of 0.49 free-electron masses binds it by roughly 0.015 eV. No positive state was found to be stable in the gap (though the crossing (+1/−1) lies only 0.28 eV inside the valence band).", "At a charge of −1, it has 4 Sc at 2.14 Å, where Se had 4 Sc at 2.69 to 2.72 Å, and lies 0.6 Å off the site.", "At a charge of +1 it or the atoms near it can rearrange, but the best such structure that was found misses being stable by 0.57 eV where it comes nearest: it has 1 Se at 2.00 Å and 3 Sc at 2.10 to 2.32 Å, where Se had 4 Sc at 2.69 to 2.72 Å (of which 1 Sc is now 4.18 Å away), and lies 1.5 Å off the site.", "The remaining notes are on the crystal's structure and ground state.", "At its size, the gap in r²SCAN is typically 20 to 40% too narrow, by our tests, and can be under half the real one."]}, "run_times": {"this_property": ["Our DFT code, r²SCAN single point (20 atoms, 25 k-points): 17 s on 4 vCPUs (Intel Xeon Platinum 8488C).", "Our DFT code, HSE06 single point (20 atoms, 32 k-points): 48 min on 32 vCPUs (AMD EPYC).", "Our DFT code, r²SCAN single point with band energies (20 atoms, 63 k-points, bands at 4 k-points): 27 s on 4 vCPUs (AMD EPYC).", "Our DFT code, r²SCAN DFPT Γ-point phonons, permittivity and Born charges with their ground state (20 atoms, 48 k-points, further k-points of its own for the field's response): 8 s on one H100 GPU.", "pydefect, finite-size charge corrections, 8 runs: 2 to 4 s each on 4 vCPUs, summing to 25 s.", "Its runs, timed or not, include those on the perfect crystal, and any on an element, but not those behind its hull of competing phases."]}}